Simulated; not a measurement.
{"formula": "CdIn2O4", "space_group": "Fd-3m", "property": "the gap in a hybrid made for molecules, with unscreened exchange at long range", "method": {"name": "a long-range corrected hybrid, starting from the crystal as relaxed in r²SCAN", "program": "dft", "settings": {"hybrid": "LC-wPBE"}, "run_in": "LC-ωPBE", "as_run": ["The DFT code calculated the crystal as relaxed in r²SCAN, with no atom moved, in LC-ωPBE, which has no exact exchange at short range and 100% at long range, on PBE."], "in_general": "CAM-B3LYP (Yanai et al., 2004) and LC-ωPBE (Vydrov and Scuseria, 2006) lack a crystal's screening. Spin–orbit coupling and zero-point motion are left out. Allowing for those, in our tests CAM-B3LYP's gaps were 1 to 3 eV too wide in semiconductors and main-group oxides, and LC-ωPBE's 4 to 5, reaching 5 and 7 with partly filled d shells. CAM-B3LYP was within about 1 eV in alkali halides and alkaline-earth fluorides. The DFT code gives the levels and the moments. Our own scripts find the band edges, taking levels between the k-mesh's points from a like hybrid of shorter range.", "caveats": ["It is calculated as a normal spinel, with all the Cd on the tetrahedral sites. Real samples can be partly inverted."]}, "notes": ["The DFT code calculated the crystal as relaxed in r²SCAN, with no atom moved, in LC-ωPBE, which has no exact exchange at short range and 100% at long range, on PBE."], "structure": {"origin_choice": 2, "cell": {"a": 9.201}, "sites": [["Cd", "8a", 0.125, 0.125, 0.125], ["In", "16d", 0.5, 0.5, 0.5], ["O", "32e", 0.2631, 0.2631, 0.2631]], "relaxed_in": "r²SCAN", "starting_structure": "a measured one from the Crystallography Open Database"}, "values": {"band_gap_by_LC-ωPBE_in_eV": 7.82}, "notes_on_the_results": {"notes": ["Band gap (LC-ωPBE): 7.82 eV, indirect, from L to Γ. The least direct gap is 7.91 eV, at Γ. r²SCAN's own gap is 1.57 eV, and its least direct gap is 1.63 eV."]}, "run_times": {"this_calculation": ["LC-ωPBE single point (14 atoms, 4×4×4 k-mesh): 37 s on 16 vCPUs (AMD EPYC)."]}}